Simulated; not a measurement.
{"formula": "V3SiC2", "space_group": "P6_3/mmc", "property": "Bader charges", "method": {"name": "r²SCAN, with Bader's analysis of the density", "program": "our DFT code", "known_error": "In our tests on over 100 crystals, our DFT code's and VASP's mean charges of an element differed by 0.01 e in the median, and by about 0.3 e at most, in perchlorates, where our DFT code's match a calculation with all the electrons."}, "notes": ["Sites are numbered by element in the order of the structure's list, and are given only where an element's atoms differ by 0.05 e or more.", "A Bader charge is not an oxidation state: in a salt it's usually smaller, and in an alloy it also counts how the atoms share the space.", "Our own script averages the atoms' charges, and gives any maximum of the density on a bond between two like atoms of a non-metal or metalloid to those atoms.", "Electrons between the atoms, as in an electride, count as an atom's unless the density has a maximum there."], "structure": {"cell": {"a": 2.921, "c": 16.95}, "sites": [["V", "2a", 0, 0, 0], ["V", "4f", "1/3", "2/3", 0.1365], ["Si", "2b", 0, 0, 0.25], ["C", "4f", "1/3", "2/3", 0.5723]], "relaxed_in": "r²SCAN", "starting_structure": "a calculated one from the Alexandria database"}, "values": {"mean_charges_e": {"V": 1.36, "Si": -0.76, "C": -1.66}, "charges_of_unlike_sites_e": {"V1": 1.57, "V2": 1.26}, "mean_basin_volumes_Å3": {"V": 8.3, "Si": 17.0, "C": 10.4}}, "ground_state": {"method": "r²SCAN", "program": "our DFT code", "energy_above_hull_meV_per_atom": 63, "magnetic_order": "none"}, "run_times": {"this_property": ["Our DFT code, r²SCAN single point with Bader charges (12 atoms, 900 k-points): 21 s on 4 vCPUs (AMD EPYC)."]}}